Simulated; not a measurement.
{"formula": "SrRh4As12", "space_group": "Im-3", "property": "plasma frequency and Fermi velocity", "method": {"name": "r²SCAN", "program": "The DFT code and BoltzTraP2 26.3.1", "known_error": "In our tests on 28 metals, its plasma frequencies missed the measured ones by 13% in the median and were mostly too high, most of all in the magnets Fe and FeSn, at 1.7 and 2.6 times the measured."}, "notes": ["BoltzTraP2 interpolated the bands from 647 irreducible k-points. The sums over the Fermi surface are at 300 K, without spin–orbit coupling. The plasma frequency is Drude's, unscreened. All electrons are taken to have one mean free path λ, which isn't calculated. Correlations that make electrons heavier are left out."], "values": {"plasma_frequency_eV": 2.12, "rms_fermi_velocity_1e5_m_per_s": 2.48, "resistivity_times_mean_free_path_1e-16_ohm_m2": 29.0}, "structure": {"cell": {"a": 8.604}, "sites": [["Sr", "2a", 0, 0, 0], ["Rh", "8c", 0.25, 0.25, 0.25], ["As", "24g", 0, 0.1478, 0.3503]], "relaxed_in": "r²SCAN", "starting_structure": "a calculated one from the Alexandria database"}, "ground_state": {"method": "r²SCAN", "program": "dft", "energy_above_hull_meV_per_atom": 47, "magnetic_order": "none"}, "notes_on_the_results": {"notes": ["On their own k-mesh, these sums have 0.53 states per eV and atom at the Fermi level."]}, "run_times": {"this_property": ["r²SCAN single point with band energies, 9 runs (17 atoms, 6×6×6 k-mesh): from 9 s (bands at 23 k-points) to 38 s (bands at 320 k-points) on 16 vCPUs, summing to 4.2 min.", "BoltzTraP2, band interpolation and Boltzmann transport, 5 runs (17 atoms, 7 bands): from 3 s (45 irreducible k-points) to 6 s (647 irreducible k-points) on 4 vCPUs, summing to 20 s.", "Together these used 69 vCPU-minutes."]}}